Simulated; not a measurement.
{"series": "Ions by the loss of X from Ga(OMe2)X3, in the gas", "what_changes": "the ligand X", "about": "These values are gathered from the members' own records, and the series may have further members that aren't given here. A pair of members is compared in the methods that have both. The methods disagree on it if two put it in opposite orders, each by more than any stated margin, and it's otherwise too close to tell if one is within that margin. Signs are counted likewise. A percentage is null where the mean size is within the margin. Agreement between methods doesn't show that they're right.", "quantities": [{"quantity": "the threshold at 0 K of dissociative attachment, with the electron on what is lost, in eV", "methods_and_checks": ["A threshold is the least energy that an electron has to bring for the parts at rest, with no barrier or resonance calculated, and a negative one means that the step gives out energy. Single points in PySCF, in a triple-zeta basis with diffuse functions (quadruple zeta for CCSD(T)), on ωB97X-D3(BJ) structures, with a shared spin–orbit shift and, unless the value is vertical, zero-point energy. A member may never have been made. Each ion has the lowest form that any start reached. Other isomers weren't searched for, and may lie lower. Thresholds of attachment aren't checked against measurements."], "members": [{"member": "e⁻ + GaH3(OMe2) → GaH2(OMe2) + H⁻ (X = H)", "ωB97M-V": 2.76, "PBE0-D3(BJ)": 2.79, "r²SCAN-D4": 2.74, "B2GP-PLYP-D3(BJ)": 2.96, "CCSD(T)": 2.84}, {"member": "e⁻ + GaMe3(OMe2) → GaMe2(OMe2) + CH3⁻ (X = Me)", "ωB97M-V": 3.3, "PBE0-D3(BJ)": 3.29, "r²SCAN-D4": 3.19, "B2GP-PLYP-D3(BJ)": 3.34, "CCSD(T)": 3.32}, {"member": "e⁻ + GaF3(OMe2) → GaF2(OMe2) + F⁻ (X = F)", "ωB97M-V": 2.2, "PBE0-D3(BJ)": 2.18, "r²SCAN-D4": 2.21, "B2GP-PLYP-D3(BJ)": 2.26, "CCSD(T)": 2.38}, {"member": "e⁻ + GaCl3(OMe2) → GaCl2(OMe2) + Cl⁻ (X = Cl)", "ωB97M-V": 0.85, "PBE0-D3(BJ)": 0.84, "r²SCAN-D4": 0.79, "B2GP-PLYP-D3(BJ)": 0.93, "CCSD(T)": 0.97}, {"member": "e⁻ + GaBr3(OMe2) → GaBr2(OMe2) + Br⁻ (X = Br)", "ωB97M-V": 0.46, "PBE0-D3(BJ)": 0.46, "r²SCAN-D4": 0.39, "B2GP-PLYP-D3(BJ)": 0.57, "CCSD(T)": 0.55}], "agreement": {"margin": 0.05, "all methods": {"on_each_member's_sign": {"agree": 5, "disagree": 0}, "on_each_pair's_order": {"agree": 10, "disagree": 0}}, "PBE0-D3(BJ) against ωB97M-V": {"on_each_member's_sign": {"agree": 5, "disagree": 0}, "on_each_pair's_order": {"agree": 10, "disagree": 0}, "mean_difference": -0.002, "mean_absolute_difference_as_percent_of_the_mean_size": 0.7, "mean_absolute_difference_in_changes_between_members_as_percent_of_their_mean_size": 1.4}, "r²SCAN-D4 against ωB97M-V": {"on_each_member's_sign": {"agree": 5, "disagree": 0}, "on_each_pair's_order": {"agree": 10, "disagree": 0}, "mean_difference": -0.05, "mean_absolute_difference_as_percent_of_the_mean_size": 2.8, "mean_absolute_difference_in_changes_between_members_as_percent_of_their_mean_size": 3.8}, "B2GP-PLYP-D3(BJ) against ωB97M-V": {"on_each_member's_sign": {"agree": 5, "disagree": 0}, "on_each_pair's_order": {"agree": 10, "disagree": 0}, "mean_difference": 0.098, "mean_absolute_difference_as_percent_of_the_mean_size": 5.1, "mean_absolute_difference_in_changes_between_members_as_percent_of_their_mean_size": 4.9}, "CCSD(T) against ωB97M-V": {"on_each_member's_sign": {"agree": 5, "disagree": 0}, "on_each_pair's_order": {"agree": 10, "disagree": 0}, "mean_difference": 0.098, "mean_absolute_difference_as_percent_of_the_mean_size": 5.1, "mean_absolute_difference_in_changes_between_members_as_percent_of_their_mean_size": 4.7}}}, {"quantity": "the threshold at 0 K of dissociative ionisation, in eV", "methods_and_checks": ["A threshold is the least energy that an electron has to bring for the parts at rest, with no barrier or resonance calculated, and a negative one means that the step gives out energy. Single points in PySCF, in a triple-zeta basis with diffuse functions (quadruple zeta for CCSD(T)), on ωB97X-D3(BJ) structures, with a shared spin–orbit shift and, unless the value is vertical, zero-point energy. A member may never have been made. Each ion has the lowest form that any start reached. Other isomers weren't searched for, and may lie lower. The check that follows covers only the members that are marked as within it. On 16 measured thresholds of dissociative ionisation (of halomethanes, three hydrides and three carbonyls), ωB97M-V is off by a mean of 0.25 eV (2.1%), which passes the limit of 3% that was set beforehand, as do its trends."], "members": [{"member": "e⁻ + GaH3(OMe2) → GaH2(OMe2)⁺ + H + 2 e⁻ (X = H)", "ωB97M-V": 8.95, "PBE0-D3(BJ)": 8.89, "r²SCAN-D4": 9.02, "B2GP-PLYP-D3(BJ)": 8.84, "CCSD(T)": 9.0}, {"member": "e⁻ + GaMe3(OMe2) → GaMe2(OMe2)⁺ + CH3 + 2 e⁻ (X = Me)", "ωB97M-V": 8.18, "PBE0-D3(BJ)": 8.09, "r²SCAN-D4": 8.02, "B2GP-PLYP-D3(BJ)": 8.09, "CCSD(T)": 8.22}, {"member": "e⁻ + GaF3(OMe2) → GaF2(OMe2)⁺ + F + 2 e⁻ (X = F)", "ωB97M-V": 12.58, "PBE0-D3(BJ)": 12.47, "r²SCAN-D4": 12.65, "B2GP-PLYP-D3(BJ)": 12.57, "CCSD(T)": 12.69}, {"member": "e⁻ + GaCl3(OMe2) → GaCl2(OMe2)⁺ + Cl + 2 e⁻ (X = Cl)", "ωB97M-V": 10.99, "PBE0-D3(BJ)": 10.96, "r²SCAN-D4": 11.05, "B2GP-PLYP-D3(BJ)": 10.93, "CCSD(T)": 11.0}, {"member": "e⁻ + GaBr3(OMe2) → GaBr2(OMe2)⁺ + Br + 2 e⁻ (X = Br)", "ωB97M-V": 10.15, "PBE0-D3(BJ)": 10.22, "r²SCAN-D4": 10.3, "B2GP-PLYP-D3(BJ)": 10.18, "CCSD(T)": 10.21}], "agreement": {"margin": 0.05, "all methods": {"on_each_member's_sign": {"agree": 5, "disagree": 0}, "on_each_pair's_order": {"agree": 10, "disagree": 0}}, "PBE0-D3(BJ) against ωB97M-V": {"on_each_member's_sign": {"agree": 5, "disagree": 0}, "on_each_pair's_order": {"agree": 10, "disagree": 0}, "mean_difference": -0.044, "mean_absolute_difference_as_percent_of_the_mean_size": 0.7, "mean_absolute_difference_in_changes_between_members_as_percent_of_their_mean_size": 3.9}, "r²SCAN-D4 against ωB97M-V": {"on_each_member's_sign": {"agree": 5, "disagree": 0}, "on_each_pair's_order": {"agree": 10, "disagree": 0}, "mean_difference": 0.038, "mean_absolute_difference_as_percent_of_the_mean_size": 1.0, "mean_absolute_difference_in_changes_between_members_as_percent_of_their_mean_size": 5.8}, "B2GP-PLYP-D3(BJ) against ωB97M-V": {"on_each_member's_sign": {"agree": 5, "disagree": 0}, "on_each_pair's_order": {"agree": 10, "disagree": 0}, "mean_difference": -0.048, "mean_absolute_difference_as_percent_of_the_mean_size": 0.6, "mean_absolute_difference_in_changes_between_members_as_percent_of_their_mean_size": 3.3}, "CCSD(T) against ωB97M-V": {"on_each_member's_sign": {"agree": 5, "disagree": 0}, "on_each_pair's_order": {"agree": 10, "disagree": 0}, "mean_difference": 0.054, "mean_absolute_difference_as_percent_of_the_mean_size": 0.5, "mean_absolute_difference_in_changes_between_members_as_percent_of_their_mean_size": 2.0}}}, {"quantity": "the threshold at 0 K of dissociative attachment, with the electron on what remains, in eV", "methods_and_checks": ["A threshold is the least energy that an electron has to bring for the parts at rest, with no barrier or resonance calculated, and a negative one means that the step gives out energy. Single points in PySCF, in a triple-zeta basis with diffuse functions (quadruple zeta for CCSD(T)), on ωB97X-D3(BJ) structures, with a shared spin–orbit shift and, unless the value is vertical, zero-point energy. A member may never have been made. Each ion has the lowest form that any start reached. Other isomers weren't searched for, and may lie lower. Thresholds of attachment aren't checked against measurements."], "members": [{"member": "e⁻ + GaH3(OMe2) → GaH2(OMe2)⁻ (as loosely held pieces) + H (X = H)", "note": "GaH2(OMe2)⁻ has 1 stretched or broken Ga–O bond (4.37 Å). Without the long bond, its pieces are GaH2 (Hirshfeld charge -0.91) and C2H6O (Hirshfeld charge -0.10). So this value isn't comparable with an intact ion's. In ωB97M-V the form found of GaH2(OMe2)⁻ lies 1.67 eV above GaH(OMe)⁻ and CH4, which were calculated separately, so it's at best metastable, and a loose complex of those would be lower.", "ωB97M-V": 2.61, "PBE0-D3(BJ)": 2.52, "r²SCAN-D4": 2.64, "B2GP-PLYP-D3(BJ)": 2.72, "CCSD(T)": 2.69}, {"member": "e⁻ + GaMe3(OMe2) → GaMe2(OMe2)⁻ (as loosely held pieces) + CH3 (X = Me)", "note": "GaMe2(OMe2)⁻ has 1 stretched or broken Ga–O bond (4.34 Å). Without the long bond, its pieces are C2H6Ga (Hirshfeld charge -0.96) and C2H6O (Hirshfeld charge -0.04). So this value isn't comparable with an intact ion's. In ωB97M-V the form found of GaMe2(OMe2)⁻ lies 1.46 eV above GaMe(OMe)⁻ and C2H6, which were calculated separately, so it's at best metastable, and a loose complex of those would be lower.", "ωB97M-V": 2.58, "PBE0-D3(BJ)": 2.5, "r²SCAN-D4": 2.41, "B2GP-PLYP-D3(BJ)": 2.62, "CCSD(T)": 2.59}, {"member": "e⁻ + GaF3(OMe2) → GaF2(OMe2)⁻ (as loosely held pieces) + F (X = F)", "note": "GaF2(OMe2)⁻ has 1 stretched or broken Ga–O bond (4.91 Å). Without the long bond, its pieces are GaF2 (Hirshfeld charge -0.89) and C2H6O (Hirshfeld charge -0.12). So this value isn't comparable with an intact ion's."}, {"member": "e⁻ + GaCl3(OMe2) → GaCl2(OMe2)⁻ (as loosely held pieces) + Cl (X = Cl)", "note": "GaCl2(OMe2)⁻ has 1 stretched or broken Ga–O bond (5.62 Å). Without the long bond, its pieces are GaCl2 (Hirshfeld charge -0.88) and C2H6O (Hirshfeld charge -0.12). So this value isn't comparable with an intact ion's."}, {"member": "e⁻ + GaBr3(OMe2) → GaBr2(OMe2)⁻ (as loosely held pieces) + Br (X = Br)", "note": "GaBr2(OMe2)⁻ has 1 stretched or broken Ga–O bond (2.66 Å). Without the long bond, its pieces are GaBr2 (Hirshfeld charge -0.94) and C2H6O (Hirshfeld charge -0.06). So this value isn't comparable with an intact ion's."}]}]}